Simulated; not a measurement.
{"formula": "Ca3PdPt2", "space_group": "Cmmm", "property": "electric field gradients and quadrupole couplings", "method": {"name": "r²SCAN", "program": "our DFT code", "known_error": "These runs use's own PAW data, which differ from the ground state's."}, "notes": ["The gradients are for atoms at rest. Vzz is the tensor's principal value of largest size. A coupling is the size of eQVzz/h, for the isotope's tabulated quadrupole moment Q (Stone, IAEA, INDC(NDS)-0833, 2021). A site's number counts its element's sites in the structure's order.", "Spin–orbit coupling is left out, which can move the gradients at and beside Pt. In our tests it moved some heavy elements' by next to nothing, and Bi's in Bi₂Se₃ by over half.", "We haven't compared a gradient at Pt with measurement, so the known error doesn't cover it."], "caution": "Some of these results are doubtful; see the notes after them.", "values": {"sites": {"Ca1": {"Vzz_1e21_V_per_m2": -0.82, "asymmetry": 0.59, "isotope": "43Ca", "quadrupole_coupling_size_MHz": 0.805, "highest_NQR_line_MHz": 0.166}, "Ca2": {"Vzz_1e21_V_per_m2": -0.36, "asymmetry": 0.83, "isotope": "43Ca", "quadrupole_coupling_size_MHz": 0.355, "highest_NQR_line_MHz": 0.07}, "Pd": {"Vzz_1e21_V_per_m2": -0.85, "asymmetry": 0.54, "isotope": "105Pd", "quadrupole_coupling_size_MHz": 13.5, "highest_NQR_line_MHz": 3.86}, "Pt": {"Vzz_1e21_V_per_m2": 0.84, "asymmetry": 0.89, "Vzz_axis": "along b"}}}, "structure": {"cell": {"a": 4.912, "b": 14.771, "c": 3.476}, "sites": [["Ca", "2a", 0, 0, 0], ["Ca", "4i", 0, 0.3299, 0], ["Pd", "2c", 0.5, 0, 0.5], ["Pt", "4j", 0, 0.1635, 0.5]], "relaxed_in": "r²SCAN", "starting_structure": "a calculated one from the Alexandria database"}, "ground_state": {"method": "r²SCAN", "program": "our DFT code", "energy_above_hull_meV_per_atom": 34, "magnetic_order": "none"}, "notes_on_the_results": {"notes": ["At Pt, a coarser mesh of k-points changes the gradient by 7%.", "By Löwdin's projections in our DFT code, Pt's d orbitals hold 9.23 electrons, and dxy + dx²−y² − (dxz + dyz)/2 − dz² is +0.01, with z along the axis of Vzz. These counts move charge from anions to cations, so they compare only between sites with like neighbours, and to about 0.03 electron. A positive imbalance makes Vzz more positive, but uneven p orbitals, which aren't counted, often outweigh it.", "The gradient at Pd and Pt is what is left of large parts that cancel. In our repeats of gradients over 0.3 × 10²¹ V/m² that passed our other checks, our DFT code's and VASP's sizes differed by over a quarter at 3 of 36 sites of Pd.", "At Ca1, Ca2 and Pd, a coarser mesh of k-points may change the gradient by up to a quarter, or by 0.04 × 10²¹ V/m² where it is small.", "Where the asymmetry is near 1, Vzz's sign and axis say little."]}, "run_times": {"this_property": ["Our DFT code, r²SCAN single point with electric field gradients (6 atoms, 3,072 k-points): 74 s on 4 vCPUs (Intel Xeon).", "Our DFT code, r²SCAN single point with electric field gradients on a coarser k-mesh as a check (6 atoms, 1,404 k-points): 41 s on 4 vCPUs (Intel Xeon).", "Our DFT code, r²SCAN single point (6 atoms, 672 k-points): 23 s on 4 vCPUs (AMD EPYC).", "Together these used 9.2 vCPU-minutes."]}}